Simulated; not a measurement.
{"material": "amorphous Ta₀.₈Al₀.₂O₂.₃ on GaN", "family": "amorphous insulators on GaN and silicon carbide", "design": {"channel": "GaN", "host": "Ta", "guest": "Al", "share": 0.2, "nitrogen": 0}, "what": "one periodic stack of amorphous Ta₀.₈Al₀.₂O₂.₃ and GaN(0001), with two interfaces", "formula": "Al6Ga120Ta24H18N120O78", "method": "Quenched from the melt with the learned potential PET-MAD, and partly relaxed in r²SCAN with the channel's inner planes held. The barriers use this stack's line-up, HSE06 edges for the channel, and dielectric-dependent PBE0 edges for the vibrating glass. The channel is two mirrored halves, whose backs are capped with hydrogen and face each other across a gap.", "check_against_measurements": {"summary": "Barriers for holes were compared with 18 photoemission values from three groups, mostly of simple oxides on GaN. A change of insulator within one group's values was 0.63 eV off, against 1.03 eV for predicting no change, but among the metal oxides alone it was hardly better than predicting no change. Barriers for electrons failed the same check (1.6 eV off, no better than no change), and oxynitrides, the interface's own dipole and the other properties are unchecked.", "properties": {"barrier for holes": {"bar": "missed, with an error in a change of 0.63 eV, where 0.5 was allowed and predicting no change gives 1.03", "least_change_taken_as_resolved": "0.65 eV"}}, "failed": {"barrier for electrons": "an error in a change of 1.63 eV, against a bar of 0.50 and 1.60 for predicting no change"}}, "known_limit": "Against 12 measured cases on GaN and SiC, ten of this method's conduction edges were within about 0.8 eV, as often high as low. MgO's was about 3 eV too low, and that of an oxide of Al and Ti 1.5 eV too high. So a change in the barrier for electrons between insulators was no better than predicting none.", "caveats": ["By our own rule, a cell is partly crystallised if its cations' strongest Bragg peak is over half a perfect crystal's. Glassy ones have 0.15 to 0.4 of it, and some lie between.", "The hybrid's gaps of these glasses can miss those of real films by about 2 eV either way. Silica's is 9.9 eV against a measured 8.9 (Afanas'ev and Stesmans, 2000), and MgO's barriers on GaN are 2.3 eV for holes and 0.1 for electrons, against a measured 1.2 and 2.8 (Supardan and colleagues, 2019)."], "against_photoemission": "This very pair wasn't compared. In the check's Ta₂O₅ on GaN, the insulator's conduction edge over the channel's valence edge is 0.78 eV above one group's measured value, and the barrier for holes is 0.44 eV above one group's measured value. This design may miss by another amount.", "quench_ps": 13.8, "partly_crystallised": false, "strongest_bragg_peak_of_the_cations": 0.466, "barriers_ev": {"electrons": 1.703, "holes": 0.81}, "r2scan_gap_at_one_k_point_ev": 2.39, "largest_force_left_ev_angstrom": 0.055, "structure_from_learned_potential": {"lattice_angstrom": [[9.567, 5.524, 0.0], [-9.567, 5.524, 0.0], [0.0, 0.0, 45.618]], "sites_fractional": [["Ga", 0.9977, 0.5009, 0.6133], ["Ga", 0.1633, 0.8346, 0.6149], ["Ga", 0.9979, 0.0016, 0.6081], ["Ga", 0.1611, 0.3334, 0.6115], ["Ga", 0.3302, 0.6696, 0.6135], ["Ga", 0.332, 0.1683, 0.6154], ["Ga", 0.4959, 0.5013, 0.6169], ["Ga", 0.663, 0.8387, 0.6186], ["Ga", 0.4946, 0.0008, 0.6148], ["Ga", 0.6616, 0.3345, 0.6158], ["Ga", 0.8335, 0.6702, 0.6152], ["Ga", 0.8273, 0.1718, 0.6181], ["N", 0.1626, 0.6686, 0.6006], ["N", 0.3292, 0.9988, 0.6003], ["N", 0.1652, 0.1681, 0.6], ["N", 0.3314, 0.5018, 0.6002], ["N", 0.4973, 0.835, 0.601], ["N", 0.4977, 0.3376, 0.6016], ["N", 0.6644, 0.6708, 0.6036], ["N", 0.8318, 0.0056, 0.6022], ["N", 0.6616, 0.1678, 0.6012], ["N", 0.83, 0.5023, 0.6009], ["N", 1.0, 0.8365, 0.5995], ["N", 0.9925, 0.3312, 0.6004], ["Ga", 0.1662, 0.667, 0.5579], ["Ga", 0.3332, 0.9996, 0.5581], ["Ga", 0.1682, 0.1676, 0.557], ["Ga", 0.3343, 0.5009, 0.5578], ["Ga", 0.5001, 0.8339, 0.5584], ["Ga", 0.5002, 0.3344, 0.5587], ["Ga", 0.6659, 0.6674, 0.5595], ["Ga", 0.831, 0.0009, 0.5583], ["Ga", 0.666, 0.1669, 0.5586], ["Ga", 0.8323, 0.4998, 0.5583], ["Ga", 0.0003, 0.8323, 0.557], ["Ga", 0.9978, 0.3321, 0.5579], ["N", 0.0, 0.5, 0.5441], ["N", 0.1667, 0.8333, 0.5441], ["N", 0.0, 0.0, 0.5441], ["N", 0.1667, 0.3333, 0.5441], ["N", 0.3333, 0.6667, 0.5441], ["N", 0.3333, 0.1667, 0.5441], ["N", 0.5, 0.5, 0.5441], ["N", 0.6667, 0.8333, 0.5441], ["N", 0.5, 0.0, 0.5441], ["N", 0.6667, 0.3333, 0.5441], ["N", 0.8333, 0.6667, 0.5441], ["N", 0.8333, 0.1667, 0.5441], ["Ga", 0.0, 0.5, 0.5012], ["Ga", 0.1667, 0.8333, 0.5012], ["Ga", 0.0, 0.0, 0.5012], ["Ga", 0.1667, 0.3333, 0.5012], ["Ga", 0.3333, 0.6667, 0.5012], ["Ga", 0.3333, 0.1667, 0.5012], ["Ga", 0.5, 0.5, 0.5012], ["Ga", 0.6667, 0.8333, 0.5012], ["Ga", 0.5, 0.0, 0.5012], ["Ga", 0.6667, 0.3333, 0.5012], ["Ga", 0.8333, 0.6667, 0.5012], ["Ga", 0.8333, 0.1667, 0.5012], ["N", 0.1667, 0.6667, 0.4872], ["N", 0.3333, 1.0, 0.4872], ["N", 0.1667, 0.1667, 0.4872], ["N", 0.3333, 0.5, 0.4872], ["N", 0.5, 0.8333, 0.4872], ["N", 0.5, 0.3333, 0.4872], ["N", 0.6667, 0.6667, 0.4872], ["N", 0.8333, 1.0, 0.4872], ["N", 0.6667, 0.1667, 0.4872], ["N", 0.8333, 0.5, 0.4872], ["N", 0.0, 0.8333, 0.4872], ["N", 1.0, 0.3333, 0.4872], ["Ga", 0.1667, 0.6667, 0.4443], ["Ga", 0.3333, 1.0, 0.4443], ["Ga", 0.1667, 0.1667, 0.4443], ["Ga", 0.3333, 0.5, 0.4443], ["Ga", 0.5, 0.8333, 0.4443], ["Ga", 0.5, 0.3333, 0.4443], ["Ga", 0.6667, 0.6667, 0.4443], ["Ga", 0.8333, 1.0, 0.4443], ["Ga", 0.6667, 0.1667, 0.4443], ["Ga", 0.8333, 0.5, 0.4443], ["Ga", 0.0, 0.8333, 0.4443], ["Ga", 1.0, 0.3333, 0.4443], ["N", 0.0, 0.5, 0.4302], ["N", 0.1667, 0.8333, 0.4302], ["N", 0.0, 0.0, 0.4302], ["N", 0.1667, 0.3333, 0.4302], ["N", 0.3333, 0.6667, 0.4302], ["N", 0.3333, 0.1667, 0.4302], ["N", 0.5, 0.5, 0.4302], ["N", 0.6667, 0.8333, 0.4302], ["N", 0.5, 0.0, 0.4302], ["N", 0.6667, 0.3333, 0.4302], ["N", 0.8333, 0.6667, 0.4302], ["N", 0.8333, 0.1667, 0.4302], ["Ga", 0.0, 0.5, 0.3873], ["Ga", 0.1667, 0.8333, 0.3873], ["Ga", 0.0, 0.0, 0.3873], ["Ga", 0.1667, 0.3333, 0.3873], ["Ga", 0.3333, 0.6667, 0.3873], ["Ga", 0.3333, 0.1667, 0.3873], ["Ga", 0.5, 0.5, 0.3873], ["Ga", 0.6667, 0.8333, 0.3873], ["Ga", 0.5, 0.0, 0.3873], ["Ga", 0.6667, 0.3333, 0.3873], ["Ga", 0.8333, 0.6667, 0.3873], ["Ga", 0.8333, 0.1667, 0.3873], ["N", 0.1667, 0.6667, 0.3733], ["N", 0.3333, 1.0, 0.3733], ["N", 0.1667, 0.1667, 0.3733], ["N", 0.3333, 0.5, 0.3733], ["N", 0.5, 0.8333, 0.3733], ["N", 0.5, 0.3333, 0.3733], ["N", 0.6667, 0.6667, 0.3733], ["N", 0.8333, 1.0, 0.3733], ["N", 0.6667, 0.1667, 0.3733], ["N", 0.8333, 0.5, 0.3733], ["N", 0.0, 0.8333, 0.3733], ["N", 1.0, 0.3333, 0.3733], ["H", 0.3333, 1.0, 0.3509], ["H", 0.1667, 0.1667, 0.3509], ["H", 0.3333, 0.5, 0.3509], ["H", 0.5, 0.8333, 0.3509], ["H", 0.6667, 0.6667, 0.3509], ["H", 0.6667, 0.1667, 0.3509], ["H", 0.8333, 0.5, 0.3509], ["H", 0.0, 0.8333, 0.3509], ["H", 1.0, 0.3333, 0.3509], ["Ga", 0.0008, 0.5017, 0.0022], ["Ga", 0.1693, 0.8306, 0.0008], ["Ga", 0.0106, 0.9979, 0.9983], ["Ga", 0.1689, 0.3345, 0.0019], ["Ga", 0.3324, 0.6664, 0.0019], ["Ga", 0.3357, 0.1683, 0.0], ["Ga", 0.5049, 0.5034, 0.0007], ["Ga", 0.6675, 0.8398, 0.999], ["Ga", 0.503, 0.0045, 0.9974], ["Ga", 0.6682, 0.3352, 0.0006], ["Ga", 0.8335, 0.6657, 0.0013], ["Ga", 0.8379, 0.1701, 0.0005], ["N", 0.1683, 0.6664, 0.0159], ["N", 0.3357, 0.0006, 0.0134], ["N", 0.1693, 0.1673, 0.014], ["N", 0.3377, 0.5018, 0.0148], ["N", 0.4988, 0.8367, 0.0135], ["N", 0.5014, 0.3364, 0.0145], ["N", 0.6674, 0.6729, 0.0137], ["N", 0.8422, 0.0015, 0.0124], ["N", 0.6682, 0.1678, 0.014], ["N", 0.8328, 0.499, 0.0151], ["N", 0.0017, 0.8298, 0.0143], ["N", 0.003, 0.3353, 0.0146], ["Ga", 0.1671, 0.667, 0.0578], ["Ga", 0.3345, 0.0, 0.0564], ["Ga", 0.1669, 0.1659, 0.0568], ["Ga", 0.3343, 0.5003, 0.0573], ["Ga", 0.5002, 0.8346, 0.0565], ["Ga", 0.5001, 0.3337, 0.057], ["Ga", 0.6666, 0.6679, 0.0567], ["Ga", 0.835, 0.9999, 0.056], ["Ga", 0.6663, 0.1666, 0.0566], ["Ga", 0.833, 0.4997, 0.0574], ["Ga", 0.0004, 0.8331, 0.0569], ["Ga", 0.0002, 0.3334, 0.0573], ["N", 0.0, 0.5, 0.071], ["N", 0.1667, 0.8333, 0.071], ["N", 0.0, 0.0, 0.071], ["N", 0.1667, 0.3333, 0.071], ["N", 0.3333, 0.6667, 0.071], ["N", 0.3333, 0.1667, 0.071], ["N", 0.5, 0.5, 0.071], ["N", 0.6667, 0.8333, 0.071], ["N", 0.5, 0.0, 0.071], ["N", 0.6667, 0.3333, 0.071], ["N", 0.8333, 0.6667, 0.071], ["N", 0.8333, 0.1667, 0.071], ["Ga", 0.0, 0.5, 0.1139], ["Ga", 0.1667, 0.8333, 0.1139], ["Ga", 0.0, 0.0, 0.1139], ["Ga", 0.1667, 0.3333, 0.1139], ["Ga", 0.3333, 0.6667, 0.1139], ["Ga", 0.3333, 0.1667, 0.1139], ["Ga", 0.5, 0.5, 0.1139], ["Ga", 0.6667, 0.8333, 0.1139], ["Ga", 0.5, 0.0, 0.1139], ["Ga", 0.6667, 0.3333, 0.1139], ["Ga", 0.8333, 0.6667, 0.1139], ["Ga", 0.8333, 0.1667, 0.1139], ["N", 0.1667, 0.6667, 0.1279], ["N", 0.3333, 1.0, 0.1279], ["N", 0.1667, 0.1667, 0.1279], ["N", 0.3333, 0.5, 0.1279], ["N", 0.5, 0.8333, 0.1279], ["N", 0.5, 0.3333, 0.1279], ["N", 0.6667, 0.6667, 0.1279], ["N", 0.8333, 1.0, 0.1279], ["N", 0.6667, 0.1667, 0.1279], ["N", 0.8333, 0.5, 0.1279], ["N", 0.0, 0.8333, 0.1279], ["N", 1.0, 0.3333, 0.1279], ["Ga", 0.1667, 0.6667, 0.1708], ["Ga", 0.3333, 1.0, 0.1708], ["Ga", 0.1667, 0.1667, 0.1708], ["Ga", 0.3333, 0.5, 0.1708], ["Ga", 0.5, 0.8333, 0.1708], ["Ga", 0.5, 0.3333, 0.1708], ["Ga", 0.6667, 0.6667, 0.1708], ["Ga", 0.8333, 1.0, 0.1708], ["Ga", 0.6667, 0.1667, 0.1708], ["Ga", 0.8333, 0.5, 0.1708], ["Ga", 0.0, 0.8333, 0.1708], ["Ga", 1.0, 0.3333, 0.1708], ["N", 0.0, 0.5, 0.1848], ["N", 0.1667, 0.8333, 0.1848], ["N", 0.0, 0.0, 0.1848], ["N", 0.1667, 0.3333, 0.1848], ["N", 0.3333, 0.6667, 0.1848], ["N", 0.3333, 0.1667, 0.1848], ["N", 0.5, 0.5, 0.1848], ["N", 0.6667, 0.8333, 0.1848], ["N", 0.5, 0.0, 0.1848], ["N", 0.6667, 0.3333, 0.1848], ["N", 0.8333, 0.6667, 0.1848], ["N", 0.8333, 0.1667, 0.1848], ["Ga", 0.0, 0.5, 0.2277], ["Ga", 0.1667, 0.8333, 0.2277], ["Ga", 0.0, 0.0, 0.2277], ["Ga", 0.1667, 0.3333, 0.2277], ["Ga", 0.3333, 0.6667, 0.2277], ["Ga", 0.3333, 0.1667, 0.2277], ["Ga", 0.5, 0.5, 0.2277], ["Ga", 0.6667, 0.8333, 0.2277], ["Ga", 0.5, 0.0, 0.2277], ["Ga", 0.6667, 0.3333, 0.2277], ["Ga", 0.8333, 0.6667, 0.2277], ["Ga", 0.8333, 0.1667, 0.2277], ["N", 0.1667, 0.6667, 0.2418], ["N", 0.3333, 1.0, 0.2418], ["N", 0.1667, 0.1667, 0.2418], ["N", 0.3333, 0.5, 0.2418], ["N", 0.5, 0.8333, 0.2418], ["N", 0.5, 0.3333, 0.2418], ["N", 0.6667, 0.6667, 0.2418], ["N", 0.8333, 1.0, 0.2418], ["N", 0.6667, 0.1667, 0.2418], ["N", 0.8333, 0.5, 0.2418], ["N", 0.0, 0.8333, 0.2418], ["N", 1.0, 0.3333, 0.2418], ["H", 0.3333, 1.0, 0.2641], ["H", 0.1667, 0.1667, 0.2641], ["H", 0.3333, 0.5, 0.2641], ["H", 0.5, 0.8333, 0.2641], ["H", 0.6667, 0.6667, 0.2641], ["H", 0.6667, 0.1667, 0.2641], ["H", 0.8333, 0.5, 0.2641], ["H", 0.0, 0.8333, 0.2641], ["H", 1.0, 0.3333, 0.2641], ["O", 0.0415, 0.4478, 0.9121], ["O", 0.4816, 0.7941, 0.824], ["Ta", 0.9058, 0.8669, 0.8297], ["O", 0.0474, 0.4943, 0.7583], ["O", 0.7141, 0.8227, 0.8561], ["O", 0.2982, 0.3763, 0.9057], ["O", 0.9856, 0.8721, 0.909], ["O", 0.371, 0.1738, 0.9606], ["Ta", 0.5133, 0.2019, 0.9346], ["O", 0.8745, 0.3229, 0.713], ["O", 0.2069, 0.9069, 0.7652], ["O", 0.7721, 0.8172, 0.7396], ["O", 0.4033, 0.4836, 0.8506], ["Ta", 0.0441, 0.3297, 0.7279], ["O", 0.6839, 0.2013, 0.9132], ["O", 0.2942, 0.7291, 0.7629], ["O", 0.2781, 0.537, 0.7994], ["O", 0.3059, 0.6325, 0.9613], ["O", 0.3006, 0.5978, 0.9099], ["O", 0.9085, 0.4779, 0.861], ["O", 0.8473, 0.1051, 0.7483], ["O", 0.5143, 0.1316, 0.7398], ["O", 0.8308, 0.1804, 0.9607], ["Ta", 0.8387, 0.3966, 0.6777], ["Ta", 0.3453, 0.2911, 0.8348], ["O", 0.0737, 0.6548, 0.8059], ["O", 0.1106, 0.3067, 0.7627], ["O", 0.9754, 0.8929, 0.7007], ["O", 0.4822, 0.9892, 0.8669], ["O", 0.5632, 0.9158, 0.7695], ["Ta", 0.8198, 0.8818, 0.8948], ["O", 0.6477, 0.9223, 0.897], ["O", 0.9881, 0.3248, 0.8149], ["Ta", 0.3345, 0.4801, 0.9395], ["O", 0.7682, 0.735, 0.8022], ["O", 0.4608, 0.4987, 0.6575], ["O", 0.8663, 0.0204, 0.9235], ["O", 0.685, 0.2296, 0.7782], ["O", 0.3213, 0.1438, 0.6537], ["Al", 0.3293, 0.0072, 0.6694], ["O", 0.8944, 0.7209, 0.6526], ["O", 0.1926, 0.3473, 0.9616], ["O", 0.9925, 0.4833, 0.6537], ["O", 0.7069, 0.6879, 0.9094], ["Ta", 0.151, 0.6222, 0.9352], ["O", 0.1228, 0.7395, 0.9106], ["Ta", 0.7059, 0.0381, 0.936], ["O", 0.3172, 0.033, 0.9106], ["Ta", 0.5969, 0.9198, 0.8542], ["O", 0.8945, 0.2265, 0.8766], ["O", 0.5387, 0.3572, 0.9129], ["O", 0.6333, 0.459, 0.7569], ["O", 0.9553, 0.0027, 0.8645], ["O", 0.0555, 0.0283, 0.7569], ["O", 0.6357, 0.0182, 0.7093], ["Al", 0.1759, 0.0433, 0.7842], ["O", 0.085, 0.9848, 0.9622], ["O", 0.1605, 0.3373, 0.6519], ["O", 0.101, 0.7142, 0.7186], ["O", 0.6492, 0.8838, 0.9608], ["Ta", 0.9314, 0.9996, 0.7295], ["O", 0.0736, 0.922, 0.8117], ["O", 0.9148, 0.0355, 0.8116], ["O", 0.0261, 0.1727, 0.707], ["O", 0.1721, 0.8426, 0.6564], ["O", 0.2048, 0.8448, 0.8559], ["Ta", 0.9445, 0.1748, 0.8388], ["O", 0.9246, 0.727, 0.8514], ["Ta", 0.5475, 0.2788, 0.772], ["O", 0.2153, 0.4638, 0.7092], ["O", 0.3087, 0.6448, 0.654], ["Ta", 0.4244, 0.7091, 0.786], ["Al", 0.3282, 0.0292, 0.7394], ["O", 0.7335, 0.0773, 0.8371], ["Ta", 0.2542, 0.471, 0.8724], ["O", 0.6489, 0.3487, 0.9605], ["Al", 0.3325, 0.0001, 0.8714], ["Ta", 0.0113, 0.759, 0.6853], ["Ta", 0.0986, 0.6957, 0.7593], ["Ta", 0.6935, 0.5362, 0.9313], ["O", 0.6782, 0.3535, 0.656], ["O", 0.8057, 0.6462, 0.962], ["O", 0.499, 0.32, 0.8101], ["Ta", 0.1404, 0.912, 0.9311], ["O", 0.1479, 0.29, 0.8552], ["O", 0.0129, 0.5306, 0.9628], ["O", 0.1884, 0.8086, 0.9607], ["O", 0.9092, 0.6767, 0.761], ["O", 0.8687, 0.5636, 0.695], ["Al", 0.6456, 0.0197, 0.6712], ["Ta", 0.2965, 0.489, 0.6709], ["O", 0.7911, 0.1839, 0.6578], ["O", 0.8188, 0.4976, 0.9136], ["Ta", 0.0626, 0.6672, 0.8457], ["O", 0.5349, 0.0469, 0.9566], ["O", 0.3425, 0.1654, 0.7645], ["Ta", 0.7302, 0.6658, 0.7647], ["O", 0.5053, 0.516, 0.958], ["O", 0.3441, 0.1571, 0.8583], ["O", 0.2141, 0.1939, 0.8076], ["O", 0.4838, 0.0039, 0.6563], ["Al", 0.1066, 0.4276, 0.7878], ["O", 0.181, 0.5769, 0.8571], ["Ta", 0.8667, 0.3657, 0.8938], ["O", 0.275, 0.984, 0.7048], ["O", 0.6652, 0.8873, 0.656], ["O", 0.5376, 0.6442, 0.7697], ["Ta", 0.6596, 0.0738, 0.7486]]}, "structure_after_r2scan": {"lattice_angstrom": [[9.567, 5.524, 0.0], [-9.567, 5.524, 0.0], [0.0, 0.0, 45.618]], "sites_fractional": [["Ga", 0.9974, 0.4998, 0.6136], ["Ga", 0.1638, 0.8334, 0.6152], ["Ga", 0.9988, 0.0016, 0.6083], ["Ga", 0.1618, 0.3329, 0.6117], ["Ga", 0.3302, 0.668, 0.614], ["Ga", 0.3323, 0.1663, 0.6158], ["Ga", 0.4961, 0.4998, 0.6171], ["Ga", 0.6636, 0.8373, 0.6181], ["Ga", 0.4956, 0.9998, 0.6149], ["Ga", 0.6624, 0.3333, 0.6159], ["Ga", 0.834, 0.6689, 0.6154], ["Ga", 0.8275, 0.1701, 0.6177], ["N", 0.1627, 0.6672, 0.6008], ["N", 0.3298, 0.9975, 0.6004], ["N", 0.1665, 0.1678, 0.6002], ["N", 0.332, 0.5012, 0.6002], ["N", 0.497, 0.8335, 0.6011], ["N", 0.4978, 0.3359, 0.6018], ["N", 0.6649, 0.6692, 0.6035], ["N", 0.8323, 0.0047, 0.6018], ["N", 0.6621, 0.1668, 0.601], ["N", 0.8303, 0.501, 0.6009], ["N", 0.0005, 0.836, 0.5998], ["N", 0.9931, 0.3308, 0.6005], ["Ga", 0.1664, 0.6669, 0.5581], ["Ga", 0.3333, 0.9995, 0.5583], ["Ga", 0.1684, 0.1677, 0.5572], ["Ga", 0.3345, 0.501, 0.5579], ["Ga", 0.4997, 0.8337, 0.5585], ["Ga", 0.5002, 0.3342, 0.5589], ["Ga", 0.6659, 0.667, 0.5596], ["Ga", 0.8312, 0.0009, 0.5583], ["Ga", 0.6659, 0.1668, 0.5586], ["Ga", 0.8323, 0.4997, 0.5584], ["Ga", 0.0005, 0.8323, 0.5572], ["Ga", 0.9979, 0.3324, 0.558], ["N", 0.0, 0.5, 0.5441], ["N", 0.1667, 0.8333, 0.5441], ["N", 0.0, 0.0, 0.5441], ["N", 0.1667, 0.3333, 0.5441], ["N", 0.3333, 0.6667, 0.5441], ["N", 0.3333, 0.1667, 0.5441], ["N", 0.5, 0.5, 0.5441], ["N", 0.6667, 0.8333, 0.5441], ["N", 0.5, 0.0, 0.5441], ["N", 0.6667, 0.3333, 0.5441], ["N", 0.8333, 0.6667, 0.5441], ["N", 0.8333, 0.1667, 0.5441], ["Ga", 0.0, 0.5, 0.5012], ["Ga", 0.1667, 0.8333, 0.5012], ["Ga", 0.0, 0.0, 0.5012], ["Ga", 0.1667, 0.3333, 0.5012], ["Ga", 0.3333, 0.6667, 0.5012], ["Ga", 0.3333, 0.1667, 0.5012], ["Ga", 0.5, 0.5, 0.5012], ["Ga", 0.6667, 0.8333, 0.5012], ["Ga", 0.5, 0.0, 0.5012], ["Ga", 0.6667, 0.3333, 0.5012], ["Ga", 0.8333, 0.6667, 0.5012], ["Ga", 0.8333, 0.1667, 0.5012], ["N", 0.1667, 0.6667, 0.4872], ["N", 0.3333, 1.0, 0.4872], ["N", 0.1667, 0.1667, 0.4872], ["N", 0.3333, 0.5, 0.4872], ["N", 0.5, 0.8333, 0.4872], ["N", 0.5, 0.3333, 0.4872], ["N", 0.6667, 0.6667, 0.4872], ["N", 0.8333, 1.0, 0.4872], ["N", 0.6667, 0.1667, 0.4872], ["N", 0.8333, 0.5, 0.4872], ["N", 0.0, 0.8333, 0.4872], ["N", 1.0, 0.3333, 0.4872], ["Ga", 0.1667, 0.6667, 0.4443], ["Ga", 0.3333, 1.0, 0.4443], ["Ga", 0.1667, 0.1667, 0.4443], ["Ga", 0.3333, 0.5, 0.4443], ["Ga", 0.5, 0.8333, 0.4443], ["Ga", 0.5, 0.3333, 0.4443], ["Ga", 0.6667, 0.6667, 0.4443], ["Ga", 0.8333, 1.0, 0.4443], ["Ga", 0.6667, 0.1667, 0.4443], ["Ga", 0.8333, 0.5, 0.4443], ["Ga", 0.0, 0.8333, 0.4443], ["Ga", 1.0, 0.3333, 0.4443], ["N", 0.0, 0.5, 0.4302], ["N", 0.1667, 0.8333, 0.4302], ["N", 0.0, 0.0, 0.4302], ["N", 0.1667, 0.3333, 0.4302], ["N", 0.3333, 0.6667, 0.4302], ["N", 0.3333, 0.1667, 0.4302], ["N", 0.5, 0.5, 0.4302], ["N", 0.6667, 0.8333, 0.4302], ["N", 0.5, 0.0, 0.4302], ["N", 0.6667, 0.3333, 0.4302], ["N", 0.8333, 0.6667, 0.4302], ["N", 0.8333, 0.1667, 0.4302], ["Ga", 0.0, 0.5, 0.3873], ["Ga", 0.1667, 0.8333, 0.3873], ["Ga", 0.0, 0.0, 0.3873], ["Ga", 0.1667, 0.3333, 0.3873], ["Ga", 0.3333, 0.6667, 0.3873], ["Ga", 0.3333, 0.1667, 0.3873], ["Ga", 0.5, 0.5, 0.3873], ["Ga", 0.6667, 0.8333, 0.3873], ["Ga", 0.5, 0.0, 0.3873], ["Ga", 0.6667, 0.3333, 0.3873], ["Ga", 0.8333, 0.6667, 0.3873], ["Ga", 0.8333, 0.1667, 0.3873], ["N", 0.1667, 0.6667, 0.3733], ["N", 0.3333, 1.0, 0.3733], ["N", 0.1667, 0.1667, 0.3733], ["N", 0.3333, 0.5, 0.3733], ["N", 0.5, 0.8333, 0.3733], ["N", 0.5, 0.3333, 0.3733], ["N", 0.6667, 0.6667, 0.3733], ["N", 0.8333, 1.0, 0.3733], ["N", 0.6667, 0.1667, 0.3733], ["N", 0.8333, 0.5, 0.3733], ["N", 0.0, 0.8333, 0.3733], ["N", 1.0, 0.3333, 0.3733], ["H", 0.3333, 1.0, 0.3509], ["H", 0.1667, 0.1667, 0.3509], ["H", 0.3333, 0.5, 0.3509], ["H", 0.5, 0.8333, 0.3509], ["H", 0.6667, 0.6667, 0.3509], ["H", 0.6667, 0.1667, 0.3509], ["H", 0.8333, 0.5, 0.3509], ["H", 0.0, 0.8333, 0.3509], ["H", 1.0, 0.3333, 0.3509], ["Ga", 0.0011, 0.4998, 0.0019], ["Ga", 0.1698, 0.8286, 0.0009], ["Ga", 0.0114, 0.9959, 0.998], ["Ga", 0.169, 0.3321, 0.0019], ["Ga", 0.3331, 0.6645, 0.0015], ["Ga", 0.3364, 0.1655, 0.9998], ["Ga", 0.5054, 0.5014, 0.0007], ["Ga", 0.668, 0.8374, 0.999], ["Ga", 0.5037, 0.0019, 0.9976], ["Ga", 0.6686, 0.3329, 0.0006], ["Ga", 0.8339, 0.6635, 0.0011], ["Ga", 0.8382, 0.1675, 0.0001], ["N", 0.1689, 0.6641, 0.0158], ["N", 0.3366, 0.9984, 0.0135], ["N", 0.1703, 0.1652, 0.0139], ["N", 0.3383, 0.5, 0.0147], ["N", 0.4996, 0.8346, 0.0135], ["N", 0.5018, 0.3343, 0.0143], ["N", 0.6682, 0.6708, 0.0137], ["N", 0.8426, 0.9995, 0.0124], ["N", 0.6691, 0.1659, 0.0139], ["N", 0.8335, 0.497, 0.015], ["N", 0.0021, 0.828, 0.0143], ["N", 0.0029, 0.333, 0.0144], ["Ga", 0.167, 0.6666, 0.0577], ["Ga", 0.3345, 0.9998, 0.0564], ["Ga", 0.167, 0.1658, 0.0567], ["Ga", 0.3344, 0.5003, 0.0572], ["Ga", 0.4999, 0.8343, 0.0564], ["Ga", 0.5, 0.3334, 0.0569], ["Ga", 0.6667, 0.6677, 0.0567], ["Ga", 0.8352, 0.9998, 0.0559], ["Ga", 0.6664, 0.1662, 0.0565], ["Ga", 0.833, 0.4994, 0.0573], ["Ga", 0.0003, 0.8329, 0.0568], ["Ga", 0.0, 0.3331, 0.0571], ["N", 0.0, 0.5, 0.071], ["N", 0.1667, 0.8333, 0.071], ["N", 0.0, 0.0, 0.071], ["N", 0.1667, 0.3333, 0.071], ["N", 0.3333, 0.6667, 0.071], ["N", 0.3333, 0.1667, 0.071], ["N", 0.5, 0.5, 0.071], ["N", 0.6667, 0.8333, 0.071], ["N", 0.5, 0.0, 0.071], ["N", 0.6667, 0.3333, 0.071], ["N", 0.8333, 0.6667, 0.071], ["N", 0.8333, 0.1667, 0.071], ["Ga", 0.0, 0.5, 0.1139], ["Ga", 0.1667, 0.8333, 0.1139], ["Ga", 0.0, 0.0, 0.1139], ["Ga", 0.1667, 0.3333, 0.1139], ["Ga", 0.3333, 0.6667, 0.1139], ["Ga", 0.3333, 0.1667, 0.1139], ["Ga", 0.5, 0.5, 0.1139], ["Ga", 0.6667, 0.8333, 0.1139], ["Ga", 0.5, 0.0, 0.1139], ["Ga", 0.6667, 0.3333, 0.1139], ["Ga", 0.8333, 0.6667, 0.1139], ["Ga", 0.8333, 0.1667, 0.1139], ["N", 0.1667, 0.6667, 0.1279], ["N", 0.3333, 1.0, 0.1279], ["N", 0.1667, 0.1667, 0.1279], ["N", 0.3333, 0.5, 0.1279], ["N", 0.5, 0.8333, 0.1279], ["N", 0.5, 0.3333, 0.1279], ["N", 0.6667, 0.6667, 0.1279], ["N", 0.8333, 1.0, 0.1279], ["N", 0.6667, 0.1667, 0.1279], ["N", 0.8333, 0.5, 0.1279], ["N", 0.0, 0.8333, 0.1279], ["N", 1.0, 0.3333, 0.1279], ["Ga", 0.1667, 0.6667, 0.1708], ["Ga", 0.3333, 1.0, 0.1708], ["Ga", 0.1667, 0.1667, 0.1708], ["Ga", 0.3333, 0.5, 0.1708], ["Ga", 0.5, 0.8333, 0.1708], ["Ga", 0.5, 0.3333, 0.1708], ["Ga", 0.6667, 0.6667, 0.1708], ["Ga", 0.8333, 1.0, 0.1708], ["Ga", 0.6667, 0.1667, 0.1708], ["Ga", 0.8333, 0.5, 0.1708], ["Ga", 0.0, 0.8333, 0.1708], ["Ga", 1.0, 0.3333, 0.1708], ["N", 0.0, 0.5, 0.1848], ["N", 0.1667, 0.8333, 0.1848], ["N", 0.0, 0.0, 0.1848], ["N", 0.1667, 0.3333, 0.1848], ["N", 0.3333, 0.6667, 0.1848], ["N", 0.3333, 0.1667, 0.1848], ["N", 0.5, 0.5, 0.1848], ["N", 0.6667, 0.8333, 0.1848], ["N", 0.5, 0.0, 0.1848], ["N", 0.6667, 0.3333, 0.1848], ["N", 0.8333, 0.6667, 0.1848], ["N", 0.8333, 0.1667, 0.1848], ["Ga", 0.0, 0.5, 0.2277], ["Ga", 0.1667, 0.8333, 0.2277], ["Ga", 0.0, 0.0, 0.2277], ["Ga", 0.1667, 0.3333, 0.2277], ["Ga", 0.3333, 0.6667, 0.2277], ["Ga", 0.3333, 0.1667, 0.2277], ["Ga", 0.5, 0.5, 0.2277], ["Ga", 0.6667, 0.8333, 0.2277], ["Ga", 0.5, 0.0, 0.2277], ["Ga", 0.6667, 0.3333, 0.2277], ["Ga", 0.8333, 0.6667, 0.2277], ["Ga", 0.8333, 0.1667, 0.2277], ["N", 0.1667, 0.6667, 0.2418], ["N", 0.3333, 1.0, 0.2418], ["N", 0.1667, 0.1667, 0.2418], ["N", 0.3333, 0.5, 0.2418], ["N", 0.5, 0.8333, 0.2418], ["N", 0.5, 0.3333, 0.2418], ["N", 0.6667, 0.6667, 0.2418], ["N", 0.8333, 1.0, 0.2418], ["N", 0.6667, 0.1667, 0.2418], ["N", 0.8333, 0.5, 0.2418], ["N", 0.0, 0.8333, 0.2418], ["N", 1.0, 0.3333, 0.2418], ["H", 0.3333, 1.0, 0.2641], ["H", 0.1667, 0.1667, 0.2641], ["H", 0.3333, 0.5, 0.2641], ["H", 0.5, 0.8333, 0.2641], ["H", 0.6667, 0.6667, 0.2641], ["H", 0.6667, 0.1667, 0.2641], ["H", 0.8333, 0.5, 0.2641], ["H", 0.0, 0.8333, 0.2641], ["H", 1.0, 0.3333, 0.2641], ["O", 0.0446, 0.4398, 0.9112], ["O", 0.4853, 0.7846, 0.8233], ["Ta", 0.9082, 0.8543, 0.8298], ["O", 0.0486, 0.4816, 0.7587], ["O", 0.7168, 0.8108, 0.8561], ["O", 0.2993, 0.3679, 0.9063], ["O", 0.9885, 0.8625, 0.909], ["O", 0.3696, 0.1622, 0.9604], ["Ta", 0.513, 0.1909, 0.9344], ["O", 0.876, 0.3155, 0.7126], ["O", 0.2085, 0.8938, 0.7649], ["O", 0.777, 0.8096, 0.7401], ["O", 0.4048, 0.4709, 0.8511], ["Ta", 0.042, 0.3142, 0.7283], ["O", 0.6827, 0.1893, 0.9132], ["O", 0.297, 0.7168, 0.7625], ["O", 0.2841, 0.525, 0.7991], ["O", 0.3091, 0.6292, 0.9609], ["O", 0.3029, 0.5898, 0.9095], ["O", 0.9098, 0.466, 0.8607], ["O", 0.8583, 0.1048, 0.7479], ["O", 0.5221, 0.1246, 0.7402], ["O", 0.8318, 0.1699, 0.9602], ["Ta", 0.8372, 0.3897, 0.678], ["Ta", 0.3465, 0.2782, 0.8352], ["O", 0.0768, 0.6441, 0.8055], ["O", 0.1188, 0.2984, 0.7625], ["O", 0.9812, 0.8818, 0.7013], ["O", 0.4836, 0.9756, 0.8666], ["O", 0.5693, 0.9061, 0.7686], ["Ta", 0.821, 0.8697, 0.895], ["O", 0.6497, 0.9098, 0.8969], ["O", 0.9937, 0.3113, 0.8149], ["Ta", 0.336, 0.4741, 0.9398], ["O", 0.7696, 0.721, 0.8024], ["O", 0.4601, 0.4933, 0.6574], ["O", 0.8669, 0.0092, 0.9235], ["O", 0.6907, 0.2193, 0.779], ["O", 0.318, 0.1362, 0.6539], ["Al", 0.3306, 0.0018, 0.6697], ["O", 0.8957, 0.7119, 0.6527], ["O", 0.1927, 0.3428, 0.9618], ["O", 0.991, 0.4827, 0.6541], ["O", 0.7079, 0.6762, 0.9093], ["Ta", 0.1524, 0.6139, 0.9346], ["O", 0.1297, 0.7356, 0.9105], ["Ta", 0.7066, 0.0274, 0.9357], ["O", 0.3226, 0.0249, 0.9105], ["Ta", 0.5994, 0.9077, 0.8539], ["O", 0.8945, 0.2145, 0.8765], ["O", 0.5395, 0.3477, 0.913], ["O", 0.6357, 0.4484, 0.7575], ["O", 0.9582, 0.9906, 0.8645], ["O", 0.0616, 0.0209, 0.7568], ["O", 0.6431, 0.013, 0.7092], ["Al", 0.1793, 0.032, 0.7844], ["O", 0.0848, 0.9819, 0.9619], ["O", 0.1611, 0.3373, 0.6519], ["O", 0.1032, 0.7009, 0.718], ["O", 0.6479, 0.8729, 0.9604], ["Ta", 0.9365, 0.9899, 0.7296], ["O", 0.0747, 0.9092, 0.8113], ["O", 0.9157, 0.0219, 0.8115], ["O", 0.0294, 0.1604, 0.7064], ["O", 0.1747, 0.8378, 0.6565], ["O", 0.2079, 0.8332, 0.8556], ["Ta", 0.9465, 0.161, 0.839], ["O", 0.927, 0.7147, 0.8515], ["Ta", 0.5534, 0.2694, 0.7733], ["O", 0.2118, 0.4503, 0.7093], ["O", 0.3078, 0.6405, 0.6542], ["Ta", 0.4272, 0.6977, 0.7854], ["Al", 0.3355, 0.0188, 0.7403], ["O", 0.7352, 0.0647, 0.8365], ["Ta", 0.2553, 0.4585, 0.8725], ["O", 0.6491, 0.3402, 0.9603], ["Al", 0.3351, 0.9874, 0.8716], ["Ta", 0.0126, 0.7465, 0.6855], ["Ta", 0.0992, 0.6829, 0.7591], ["Ta", 0.6953, 0.5243, 0.9314], ["O", 0.6775, 0.3477, 0.656], ["O", 0.8066, 0.6368, 0.962], ["O", 0.5029, 0.3084, 0.8111], ["Ta", 0.1438, 0.9082, 0.9316], ["O", 0.15, 0.2759, 0.8557], ["O", 0.0151, 0.5217, 0.9623], ["O", 0.186, 0.8023, 0.9609], ["O", 0.9125, 0.6659, 0.7605], ["O", 0.8635, 0.5545, 0.6958], ["Al", 0.6479, 0.0158, 0.6712], ["Ta", 0.2975, 0.4858, 0.6715], ["O", 0.7923, 0.1804, 0.6574], ["O", 0.8213, 0.4872, 0.9135], ["Ta", 0.0664, 0.656, 0.8454], ["O", 0.5354, 0.0383, 0.9567], ["O", 0.349, 0.1517, 0.7658], ["Ta", 0.7321, 0.6553, 0.7647], ["O", 0.5068, 0.5087, 0.958], ["O", 0.3441, 0.1417, 0.8579], ["O", 0.2167, 0.1823, 0.8077], ["O", 0.4862, 0.0013, 0.6562], ["Al", 0.1119, 0.4161, 0.7878], ["O", 0.1822, 0.5643, 0.8564], ["Ta", 0.868, 0.355, 0.8933], ["O", 0.2858, 0.9782, 0.7054], ["O", 0.6673, 0.8844, 0.6555], ["O", 0.5406, 0.635, 0.7681], ["Ta", 0.6664, 0.0672, 0.7489]]}, "definitions": "The barrier for holes is the channel's valence edge less the insulator's, and that for electrons is the insulator's conduction edge less the channel's. By our own rule, the glass's valence edge passes over one filled level for every 20 anions, which in oxides usually puts it 0.2 to 0.7 eV under the highest, and with nitrogen can put it further. Its conduction edge passes over up to as many empty levels that are spread over fewer than ten atoms.", "run_times": ["r²SCAN and HSE06 on the channel's crystal (4 atoms): 11 s on 16 vCPUs (Intel Xeon).", "melt, quench and vibrations of the glass with PET-MAD, 6 runs (99 atoms): 953 to 1,958 s each on 4 vCPUs (AMD EPYC, Intel Xeon).", "r²SCAN relaxation of the glass in the DFT code, 6 runs (99 atoms): 158 to 726 s each on 16 vCPUs (AMD EPYC, Intel Xeon).", "levels of the glass in the DFT code, once with HSE06 and twice with dielectric-dependent PBE0, 6 runs (99 atoms): 234 to 569 s each on 16 vCPUs (AMD EPYC, Intel Xeon).", "melt and quench of the insulator on the channel with PET-MAD, 10 runs (276 atoms): 786 to 1,483 s each on 16 vCPUs (AMD EPYC, Intel Xeon).", "r²SCAN relaxation of the stack in the DFT code, 10 runs (366 atoms): 371 to 963 s each on 16 vCPUs (AMD EPYC, Intel Xeon)."]}